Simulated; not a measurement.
{"formula": "C5H8BF3N2", "space_group": "P2_1/m", "property": "band gap under pressure", "method": {"name": "r²SCAN+rVV10, from cells of slightly less and more volume with the shape and atoms relaxed, at 0 K", "program": "dft", "known_error": "In our tests of r²SCAN on nine mostly stiff crystals without moments, the gap's dE/d ln V was on average 1.0 eV from the measured one and its dE/dP 7 meV per GPa, though a soft crystal's error per GPa can be many times that."}, "notes": ["Its molecules, chains or layers are only weakly bound to one another, so the modulus, and any slope per GPa, is rough.", "The remaining notes are on the crystal's structure and ground state.", "In a crystal of molecules, the gap in r²SCAN+rVV10 was typically 35 to 45% narrower than by G₀W₀ in our tests."], "caution": "Some of these results are doubtful; see the notes after them.", "values": {"gap_slope_with_pressure_meV_per_GPa": -186, "gap_slope_with_log_volume_eV": 2.62, "least_direct_gap_slope_with_log_volume_eV": 2.6, "hydrostatic_bulk_modulus_GPa": 14.1}, "structure": {"cell": {"a": 7.045, "b": 6.638, "c": 7.396, "beta": 104.91}, "sites": [["C", "2e", 0.0621, 0.25, 0.4021], ["C", "2e", 0.2166, 0.25, 0.5558], ["C", "2e", 0.261, 0.25, 0.9023], ["C", "2e", 0.6954, 0.25, 0.3457], ["C", "2e", 0.9424, 0.25, 0.6542], ["H", "2e", 0.0558, 0.25, 0.2553], ["H", "2e", 0.3725, 0.25, 0.5707], ["H", "2e", 0.4137, 0.25, 0.8965], ["H", "2e", 0.7047, 0.25, 0.2012], ["H", "4f", 0.2311, 0.1161, 0.9753], ["H", "4f", 0.3825, 0.6163, 0.6276], ["B", "2e", 0.7829, 0.25, 0.7791], ["N", "2e", 0.14, 0.25, 0.7093], ["N", "2e", 0.8952, 0.25, 0.4657], ["F", "2e", 0.8776, 0.25, 0.9705], ["F", "4f", 0.3375, 0.5781, 0.2638]], "relaxed_in": "r²SCAN+rVV10", "starting_structure": "a measured one from the Crystallography Open Database"}, "ground_state": {"method": "r²SCAN+rVV10", "program": "dft", "energy_above_hull_meV_per_atom": 183, "band_gap_eV": 4.28, "magnetic_order": "none"}, "notes_on_the_results": {"notes": ["With 2% less and more volume (steps of 0.02 in ln V), and the shape and atoms relaxed, the pressure changes by +0.31 and −0.26 GPa, which is a bulk modulus of 14.1 GPa. Each 1% of volume changes a by 0.24%, b by 0.54% and c by 0.20%, and the angles too.", "The r²SCAN+rVV10 gap changes by −53 meV when squeezed and by +52 meV when stretched, so dE/d ln V is 2.62 eV and dE/dP is −185.8 meV per GPa.", "The least direct gap changes by −52 meV when squeezed and by +52 meV when stretched, so its dE/d ln V is 2.60 eV and its dE/dP is −184.3 meV per GPa.", "Its elastic constants didn't settle whether the structure is mechanically stable, and these results are for it with its symmetry kept.", "The remaining notes are on the crystal's structure and ground state.", "Its volume ends 6% smaller than in the measured structure from which it began. The calculation leaves out thermal and zero-point expansion."]}, "run_times": {"this_property": ["r²SCAN+rVV10 relaxation in a fixed cell, 9 runs (38 atoms, 120 k-points): from 15 s (2 steps) to 38 s (7 steps) on 16 vCPUs (Intel Xeon), summing to 4.0 min.", "r²SCAN+rVV10 single point with band energies, 3 runs (38 atoms, bands at 50 k-points): from 7 s to 13 s (both of those: 30 k-points) on 16 vCPUs, summing to 30 s.", "Together these used 73 vCPU-minutes."]}}